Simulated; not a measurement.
{"formula": "C15H17N3O4S", "space_group": "P2_1", "property": "band gap", "method": {"name": "HSE06, without phonons or spin–orbit coupling, but for the values that name the coupling", "program": "dft", "known_error": ""}, "notes": ["Coordinates of k are in the reciprocal axes of the conventional cell."], "values": {"band_gap_eV": 3.91, "gap_type": "direct", "valence_top_at": "zone-boundary point k = (0, 0, 0.5)", "conduction_bottom_at": "zone-boundary point k = (0, 0, 0.5)", "least_direct_gap_eV": 3.91, "band_gap_with_spin_orbit_eV": 3.91}, "structure": {"cell": {"a": 8.487, "b": 7.266, "c": 12.714, "beta": 109.67}, "sites": [["C", "2a", 0.0263, 0, 0.037], ["C", "2a", 0.0706, 0.1634, 0.2421], ["C", "2a", 0.0828, 0.5807, 0.8161], ["C", "2a", 0.0858, 0.6682, 0.2536], ["C", "2a", 0.0971, 0.7448, 0.3556], ["C", "2a", 0.1039, 0.4999, 0.9193], ["C", "2a", 0.1775, 0.0837, 0.095], ["C", "2a", 0.1992, 0.1656, 0.1979], ["C", "2a", 0.2191, 0.5749, 0.7626], ["C", "2a", 0.2352, 0.6474, 0.2322], ["C", "2a", 0.2661, 0.7711, 0.7353], ["C", "2a", 0.3773, 0.4752, 0.833], ["C", "2a", 0.3811, 0.7692, 0.4152], ["C", "2a", 0.3835, 0.6979, 0.3134], ["C", "2a", 0.4589, 0.3144, 0.4938], ["H", "2a", 0.0101, 0.9315, 0.9583], ["H", "2a", 0.0334, 0.1277, 0.8062], ["H", "2a", 0.091, 0.2258, 0.3232], ["H", "2a", 0.0801, 0.5875, 0.5891], ["H", "2a", 0.1557, 0.8517, 0.6917], ["H", "2a", 0.2209, 0.4338, 0.9663], ["H", "2a", 0.2354, 0.5915, 0.1533], ["H", "2a", 0.2777, 0.0844, 0.0604], ["H", "2a", 0.3167, 0.2322, 0.2432], ["H", "2a", 0.3483, 0.7632, 0.6859], ["H", "2a", 0.3525, 0.3333, 0.8498], ["H", "2a", 0.383, 0.4105, 0.5228], ["H", "2a", 0.3829, 0.1903, 0.4669], ["H", "2a", 0.4323, 0.5446, 0.9132], ["H", "2a", 0.4683, 0.4749, 0.7895], ["H", "2a", 0.5023, 0.6804, 0.3002], ["H", "2a", 0.484, 0.3748, 0.4228], ["O", "2a", 0.0501, 0.2804, 0.4947], ["O", "2a", 0.2165, 0.1655, 0.6845], ["O", "2a", 0.2786, 0.9277, 0.8972], ["O", "2a", 0.5078, 0.9015, 0.8595], ["N", "2a", 0.1543, 0.4976, 0.6469], ["N", "2a", 0.2377, 0.7952, 0.4352], ["N", "2a", 0.3577, 0.8754, 0.8385], ["S", "2a", 0.0913, 0.2872, 0.6145]], "relaxed_in": "r²SCAN+rVV10", "starting_structure": "a measured one from the Crystallography Open Database"}, "ground_state": {"method": "r²SCAN+rVV10", "program": "dft", "energy_above_hull_meV_per_atom": 296, "band_gap_eV": 2.94, "magnetic_order": "none"}, "notes_on_the_results": {"notes": ["The conduction bands are as low at Γ, to within 0.01 eV.", "Spin–orbit coupling doesn't change the gap in r²SCAN on this structure, and so is taken not to change HSE06's.", "The remaining notes are on the crystal's structure and ground state.", "Its volume ends 5% smaller than in the measured structure from which it began. The calculation leaves out thermal and zero-point expansion."]}, "run_times": {"this_property": ["HSE06 single point with band energies (80 atoms, 12 k-points, bands at 7 k-points): 1.7 min on 32 vCPUs (Intel Xeon).", "r²SCAN single point, 2 runs (80 atoms): 17 s (12 k-points) and 58 s (60 k-points) on 16 vCPUs (Intel Xeon).", "r²SCAN single point with band energies, 2 runs (80 atoms, 12 k-points): 53 s (bands at 31 k-points) and 1.8 min (bands at 60 k-points) on 16 vCPUs (Intel Xeon).", "r²SCAN+SOC single point with band energies (80 atoms, 12 k-points, with a search for the band edges over many further k-points): 9.1 min on 16 vCPUs (Intel Xeon).", "Together these used 4.4 vCPU-hours.", "Of these, the runs added for a study of the band edges with spin–orbit coupling (methods run: r²SCAN, r²SCAN+SOC) used 3.5 vCPU-hours.", "A calculation may also rest on runs that weren't added for it."]}}